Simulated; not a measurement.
{"formula": "RuP4", "space_group": "P-1", "property": "the gap in a hybrid that is tuned to an exact condition in this crystal", "method": {"name": "an optimally tuned hybrid, starting from the crystal as relaxed in r²SCAN", "program": "Our DFT code; Quantum ESPRESSO 7.5 and the patched development version 8.0dev_s227 for the tuning; Wannier90 4.0.3", "run_in": "an optimally tuned hybrid with spin–orbit coupling", "in_general": "It is a PBE-based variant of Wing et al.'s hybrid (arXiv:2012.03278). Exact exchange has a share 1/ε∞ at long range. At short range it is tuned until removing an electron from a valence Wannier function costs its level's depth. Elements beyond Ni bring spin–orbit coupling. On 16 simple solids' measured cells, ours missed measured gaps by 0.13 eV on average, 0.4 at worst, allowing for omitted zero-point motion. Quantum ESPRESSO gives the energies, Wannier90 the function, pydefect the images' term and our DFT code the bands. Our own scripts find the share and the function's level and spread, and take spin–orbit coupling and off-mesh edges from a simpler hybrid.", "caveats": ["With r²SCAN's permittivity in place of a hybrid's, this version's gaps lay 0.1 eV under the published method's on average in 16 solids, and 0.3 eV under at most."]}, "notes": ["The crystal as relaxed in r²SCAN was calculated, with no atom moved, in a hybrid based on PBE whose share of exact exchange changes smoothly with the distance between electrons, from one value to another, and is half-way at 1.3 Å. That distance, set by a range parameter of 0.2 per bohr, is held fixed. Quantum ESPRESSO and Wannier90 tuned the share, and our DFT code gave the bands."], "structure": {"cell": {"a": 4.732, "b": 7.17, "c": 7.548, "alpha": 111.1, "beta": 90.37, "gamma": 100.52}, "sites": [["Ru", "1a", 0, 0, 0], ["Ru", "2i", 0.0587, 0.6265, 0.3291], ["P", "2i", 0.1787, 0.1616, 0.7849], ["P", "2i", 0.2059, 0.7042, 0.8759], ["P", "2i", 0.273, 0.4272, 0.4508], ["P", "2i", 0.3409, 0.914, 0.5625], ["P", "2i", 0.3912, 0.1691, 0.2316], ["P", "2i", 0.4016, 0.6317, 0.0993]], "relaxed_in": "r²SCAN", "starting_structure": "a measured one from the Crystallography Open Database"}, "values": {"band_gap_by_the_optimally_tuned_hybrid_in_eV": 1.64, "excess_of_the_least_direct_gap_over_the_band_gap_by_the_optimally_tuned_hybrid_in_eV": 0.21, "tuned_share_of_exact_exchange_at_short_range_in_%": 15.4, "spread_of_the_Wannier_function_that_it's_tuned_on_in_Å²": 2.03}, "notes_on_the_results": {"notes": ["At long range the share is 6.5%, the inverse of the electronic permittivity, which by perturbation theory in r²SCAN is 15.4, the mean of the principal values 15.0, 15.2 and 15.9.", "The share at short range was tuned on a Wannier function of the topmost isolated valence bands (14 per formula unit). Of the functions nearest to P, which make up 60% of the levels near the valence top, it had the highest mean level in a first trial. Its centre is 0.84 Å from P and 1.59 Å from Ru, and its spread is 2.03 Å². The functions nearest to Ru make up 40%, and tuning on one of them could move the gap by a few tenths of an eV or more.", "In exact theory, taking an electron out of the highest filled level costs just that level's depth. A solid's bands are too spread out to show whether a hybrid obeys this, so it is asked of the function. In a cell of 75 atoms, with 0.13 eV added for the hole's periodic images, taking the electron out cost 0.01 eV more than the depth at a share of 15%, and 0.19 eV less than the depth at a share of 23%. A straight line through those gives the tuned share, 15.4%. An error of a tenth in the images' term would move that by 0.5 points.", "Band gap in the tuned hybrid, with spin–orbit coupling: 1.64 eV, indirect, from a point near k = (−0.23, 0.37, 0.23) to a point near k = (−0.19, 0.08, 0.35). At their nearest, the two edges' k-points lie 0.25 Å⁻¹ apart. The least direct gap is 1.85 eV, at a point near k = (−0.22, 0.3, 0.22). Without the coupling the band gap is the same. The change that the coupling makes was found on a coarser k-mesh. Here k is in the reciprocal axes of the conventional cell."]}, "run_times": {"this_calculation": ["Our DFT code, r²SCAN DFPT permittivity and Born charges with their ground state (15 atoms, 72 k-points, 240-point k-mesh for the density and further k-points of its own for the field's response): 1.9 min on 16 vCPUs (AMD EPYC).", "pydefect, image-charge correction: 2 s on 4 vCPUs (AMD EPYC).", "Our DFT code, PBE-based global hybrid single point with band energies, 2 runs (15 atoms, bands at 12 k-points): 58 s (24 k-points) and 4.4 min (72 k-points) on 16 vCPUs (AMD EPYC).", "Our DFT code, range-separated hybrid single point, 2 runs (15 atoms): 35 s (24 k-points) and 2.5 min (72 k-points) on 16 vCPUs (AMD EPYC).", "Our DFT code, r²SCAN+SOC single point with band energies (15 atoms, 36 k-points, with a search for the band edges over many further k-points): 16 s on 16 vCPUs (Intel Xeon).", "Our DFT code, PBE-based global hybrid+SOC single point with band energies (15 atoms, 24 k-points, bands at 4 k-points): 6.5 min on 16 vCPUs (Intel Xeon)."]}}